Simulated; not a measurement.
{"formula": "HfRu", "space_group": "Pm-3m", "property": "relaxed structure and ground state", "method": {"name": "optB88-vdW", "program": "VASP 6.6.1", "in_general": "The crystal is relaxed with density functional theory in VASP, a plane-wave PAW code, using optB88-vdW, a nonlocal van der Waals functional, with spin. DFT starts from a learned potential's guess (PET-MAD or PET-OMat) where that lies near the starting structure, and from the starting structure too where the guess goes far. A few collinear magnetic orders are tried wherever a moment survives, and the relaxation keeps the starting symmetry unless such an order lowers it. All this is at 0 K, for perfectly ordered crystals, without zero-point energy, spin–orbit coupling or a Hubbard U. VASP gives the energies, forces and stresses, and our own optimiser moves the atoms and the cell, with the stress corrected for the finite cutoff."}, "values": {"volume_Å3_per_atom": 16.96, "density_g_per_cm3": 13.69, "formation_energy_eV_per_atom": -0.811, "band_gap_eV": 0.0, "magnetic_order": "none"}, "structure": {"cell": {"a": 3.237}, "sites": [["Hf", "1a", 0, 0, 0], ["Ru", "1b", 0.5, 0.5, 0.5]], "relaxed_in": "optB88-vdW", "starting_structure": "a measured one from the Crystallography Open Database", "before_relaxation": {"space_group": "Pm-3m", "cell": {"a": 3.233}, "sites": [["Hf", "1a", 0, 0, 0], ["Ru", "1b", 0.5, 0.5, 0.5]]}}, "measured": ["Measured at an unlisted temperature: a = 3.233 Å (Moscow university chemistry bulletin 27, 96, 1972; COD 1538250). The relaxed volume is 0.4% larger."], "notes_on_the_results": {"notes": ["Relaxed HfRu: space group Pm-3m, 2 atoms in the primitive cell, 16.96 Å³ per atom, 13.69 g/cm³", "Neighbours: Hf has 8 Ru at 2.80 Å and 6 Hf at 3.24 Å. Ru has 8 Hf at 2.80 Å and 6 Ru at 3.24 Å.", "Formation energy: −0.811 eV per atom, from hcp Hf (space group P6_3/mmc) and hcp Ru (space group P6_3/mmc).", "Magnetism: no moments. No lower state came from starting with parallel spins.", "Band gap (optB88-vdW): none, so it is a metal. Its electrons could fill whole bands, but these overlap the next by at least 1.60 eV. The density of states at the Fermi level, averaged over about 0.1 eV, is 0.22 per eV per atom."]}, "run_times": {"this_calculation": ["VASP, optB88-vdW single point, 3 runs (2 atoms, light settings): from 9 s (1,372 k-points) to 29 s (128 k-points, spin-polarised) on 16 vCPUs, summing to 60 s.", "The learned potential PET-OMat, finite-difference Hessian to precondition DFT's relaxation, 2 runs (2 atoms): 9 to 10 s each on 4 vCPUs (Intel Xeon).", "VASP, optB88-vdW relaxation, 2 runs (2 atoms, 3 steps): 25 s (3,456 k-points) and 37 s (1,372 k-points) on 16 vCPUs (AMD EPYC).", "VASP, optB88-vdW single point with band energies (2 atoms, 1,372 k-points, bands at 140 k-points): 24 s on 16 vCPUs (Intel Xeon).", "Together these used 40 vCPU-minutes."]}}